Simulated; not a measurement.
{"series": "A molecule breaks one of a surface atom's bonds (the etchant: H₂O₂; the proton's relay: none; the surface: Si(100)-(2×1), with one H on each dimer atom; the site: 1; the bond: to *SiH (a dimer bond); the atom's end groups: H; the atom's bonds to the solid: 3)", "what_changes": "the O atoms in its back bonds", "about": "These values are gathered from the members' own records, and the series may have further members that aren't given here. A pair of members is compared in the methods that have both. The methods disagree on it if two put it in opposite orders, each by more than any stated margin, and it's otherwise too close to tell if one is within that margin. Signs are counted likewise. A percentage is null where the mean size is within the margin. Agreement between methods doesn't show that they're right.", "quantities": [{"quantity": "the adsorption energy, in eV", "methods_and_checks": [{"for": ["0"], "about": "Plane-wave PAW DFT on slabs in the DFT code, with no zero-point terms. A learned potential proposed the structures, r²SCAN+rVV10 converged them, and any other method is a single point on those. Where 17 saddles from the same search were set against experiments, mostly for small molecules on silicon and metals, r²SCAN+rVV10's energy from the gas was off by 0.38 eV on average (70% of their mean size), and too low in 16. Against seven measured activation energies of eliminations from silanes, halodisilanes and germanes in the gas, r²SCAN+rVV10 with zero-point terms was off by 0.18 eV on average (8%), and missed our mark on the changes between like reactions (0.28 eV off, or about 100% of their mean size). On those molecules ωB97M-V (7%) and CCSD(T) (5%) met our marks. The highest step of one atom's removal didn't predict the measured activation energies of eight whole etches of Si and SiO₂, and missed our mark. Three of those, all by halogens or their atoms, had a stage for which no path to a stable product was found, and the other five were off by 0.8 eV on average (about 80%). RPBE has no dispersion term, so can put a state that dispersion binds, as it does a large adsorbed molecule, far too high. The methods' agreement is therefore also counted without it."}, {"for": ["2"], "about": "Plane-wave PAW DFT on slabs in the DFT code, with no zero-point terms. A learned potential proposed the structures, r²SCAN+rVV10 converged them, and any other method is a single point on those. Where 17 saddles from the same search were set against experiments, mostly for small molecules on silicon and metals, r²SCAN+rVV10's energy from the gas was off by 0.38 eV on average (70% of their mean size), and too low in 16. Against seven measured activation energies of eliminations from silanes, halodisilanes and germanes in the gas, r²SCAN+rVV10 with zero-point terms was off by 0.18 eV on average (8%), and missed our mark on the changes between like reactions (0.28 eV off, or about 100% of their mean size). On those molecules ωB97M-V (7%) and CCSD(T) (5%) met our marks. The highest step of one atom's removal didn't predict the measured activation energies of eight whole etches of Si and SiO₂, and missed our mark. Three of those, all by halogens or their atoms, had a stage for which no path to a stable product was found, and the other five were off by 0.8 eV on average (about 80%). RPBE has no dispersion term, so can put a state that dispersion binds, as it does a large adsorbed molecule, far too high. The methods' agreement is therefore also counted without it. A value “on a cluster” is a hybrid's on the slab, corrected to the named method on a cluster that is cut from it, and so isn't independent of that hybrid's."}], "members": [{"member": "0", "note": "Its own record lists a doubt.", "r²SCAN+rVV10": -0.3, "HSE06-D3(BJ)": -0.27, "rev-vdW-DF2": -0.27, "RPBE": 0.14}, {"member": "2", "note": "Its own record lists a doubt. One of its states has partly filled levels, and so no true spin state.", "r²SCAN+rVV10": -0.35, "CCSD(T) on a cluster": -0.29, "HSE06-D3(BJ)": -0.27, "rev-vdW-DF2": -0.29, "RPBE": 0.14, "ωB97M-V on a cluster": -0.32}], "agreement": {"margin": 0.03, "all methods but RPBE and CCSD(T) on a cluster and ωB97M-V on a cluster": {"on_each_member's_sign": {"agree": 2, "disagree": 0}, "on_each_pair's_order": {"agree": 0, "disagree": 0, "too_close_to_tell": 1}}, "all methods": {"on_each_member's_sign": {"agree": 0, "disagree": 2}, "on_each_pair's_order": {"agree": 0, "disagree": 0, "too_close_to_tell": 1}}, "HSE06-D3(BJ) against r²SCAN+rVV10": {"on_each_member's_sign": {"agree": 2, "disagree": 0}, "on_each_pair's_order": {"agree": 0, "disagree": 0, "too_close_to_tell": 1}, "mean_difference": 0.055, "mean_absolute_difference_as_percent_of_the_mean_size": 16.9, "mean_absolute_difference_in_changes_between_members_as_percent_of_their_mean_size": 100.0}, "rev-vdW-DF2 against r²SCAN+rVV10": {"on_each_member's_sign": {"agree": 2, "disagree": 0}, "on_each_pair's_order": {"agree": 0, "disagree": 0, "too_close_to_tell": 1}, "mean_difference": 0.045, "mean_absolute_difference_as_percent_of_the_mean_size": 13.8, "mean_absolute_difference_in_changes_between_members_as_percent_of_their_mean_size": 60.0}, "RPBE against r²SCAN+rVV10": {"on_each_member's_sign": {"agree": 0, "disagree": 2}, "on_each_pair's_order": {"agree": 0, "disagree": 0, "too_close_to_tell": 1}, "mean_difference": 0.465, "mean_absolute_difference_as_percent_of_the_mean_size": 143.1, "mean_absolute_difference_in_changes_between_members_as_percent_of_their_mean_size": 100.0}}}, {"quantity": "the reaction energy, in eV", "methods_and_checks": [{"for": ["0", "1"], "about": "Plane-wave PAW DFT on slabs in the DFT code, with no zero-point terms. A learned potential proposed the structures, r²SCAN+rVV10 converged them, and any other method is a single point on those. Where 17 saddles from the same search were set against experiments, mostly for small molecules on silicon and metals, r²SCAN+rVV10's energy from the gas was off by 0.38 eV on average (70% of their mean size), and too low in 16. Against seven measured activation energies of eliminations from silanes, halodisilanes and germanes in the gas, r²SCAN+rVV10 with zero-point terms was off by 0.18 eV on average (8%), and missed our mark on the changes between like reactions (0.28 eV off, or about 100% of their mean size). On those molecules ωB97M-V (7%) and CCSD(T) (5%) met our marks. The highest step of one atom's removal didn't predict the measured activation energies of eight whole etches of Si and SiO₂, and missed our mark. Three of those, all by halogens or their atoms, had a stage for which no path to a stable product was found, and the other five were off by 0.8 eV on average (about 80%). RPBE has no dispersion term, so can put a state that dispersion binds, as it does a large adsorbed molecule, far too high. The methods' agreement is therefore also counted without it."}, {"for": ["2"], "about": "Plane-wave PAW DFT on slabs in the DFT code, with no zero-point terms. A learned potential proposed the structures, r²SCAN+rVV10 converged them, and any other method is a single point on those. Where 17 saddles from the same search were set against experiments, mostly for small molecules on silicon and metals, r²SCAN+rVV10's energy from the gas was off by 0.38 eV on average (70% of their mean size), and too low in 16. Against seven measured activation energies of eliminations from silanes, halodisilanes and germanes in the gas, r²SCAN+rVV10 with zero-point terms was off by 0.18 eV on average (8%), and missed our mark on the changes between like reactions (0.28 eV off, or about 100% of their mean size). On those molecules ωB97M-V (7%) and CCSD(T) (5%) met our marks. The highest step of one atom's removal didn't predict the measured activation energies of eight whole etches of Si and SiO₂, and missed our mark. Three of those, all by halogens or their atoms, had a stage for which no path to a stable product was found, and the other five were off by 0.8 eV on average (about 80%). RPBE has no dispersion term, so can put a state that dispersion binds, as it does a large adsorbed molecule, far too high. The methods' agreement is therefore also counted without it. A value “on a cluster” is a hybrid's on the slab, corrected to the named method on a cluster that is cut from it, and so isn't independent of that hybrid's."}], "members": [{"member": "0", "note": "Its own record lists a doubt. It's to the lowest product found. The path's own is -5.04 eV in r²SCAN+rVV10.", "r²SCAN+rVV10": -5.28, "HSE06-D3(BJ)": -5.14, "rev-vdW-DF2": -4.98, "RPBE": -4.32}, {"member": "1", "note": "Its own record lists a doubt. A search for the etchant's first reaction there has a record of its own.", "r²SCAN+rVV10": -5.74, "HSE06-D3(BJ)": -5.59, "rev-vdW-DF2": -5.38, "RPBE": -4.72, "ωB97M-V": -5.84}, {"member": "2", "note": "Its own record lists a doubt. One of its states has partly filled levels, and so no true spin state.", "r²SCAN+rVV10": -6.04, "CCSD(T) on a cluster": -6.14, "HSE06-D3(BJ)": -5.85, "rev-vdW-DF2": -5.7, "RPBE": -5.07, "ωB97M-V on a cluster": -6.12}], "agreement": {"margin": 0.03, "all methods but RPBE and CCSD(T) on a cluster and ωB97M-V on a cluster": {"on_each_member's_sign": {"agree": 3, "disagree": 0}, "on_each_pair's_order": {"agree": 3, "disagree": 0}}, "all methods": {"on_each_member's_sign": {"agree": 3, "disagree": 0}, "on_each_pair's_order": {"agree": 3, "disagree": 0}}, "HSE06-D3(BJ) against r²SCAN+rVV10": {"on_each_member's_sign": {"agree": 3, "disagree": 0}, "on_each_pair's_order": {"agree": 3, "disagree": 0}, "mean_difference": 0.16, "mean_absolute_difference_as_percent_of_the_mean_size": 2.8, "mean_absolute_difference_in_changes_between_members_as_percent_of_their_mean_size": 6.6}, "rev-vdW-DF2 against r²SCAN+rVV10": {"on_each_member's_sign": {"agree": 3, "disagree": 0}, "on_each_pair's_order": {"agree": 3, "disagree": 0}, "mean_difference": 0.333, "mean_absolute_difference_as_percent_of_the_mean_size": 5.9, "mean_absolute_difference_in_changes_between_members_as_percent_of_their_mean_size": 7.9}, "RPBE against r²SCAN+rVV10": {"on_each_member's_sign": {"agree": 3, "disagree": 0}, "on_each_pair's_order": {"agree": 3, "disagree": 0}, "mean_difference": 0.983, "mean_absolute_difference_as_percent_of_the_mean_size": 17.3, "mean_absolute_difference_in_changes_between_members_as_percent_of_their_mean_size": 7.9}}}]}